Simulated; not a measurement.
{"formula": "BaCaZnBi2", "space_group": "Cmc2_1", "property": "refractive index and optical absorption", "method": {"name": "r²SCAN+rVV10 by independent particles, moved to HSE06's gap, without excitons, local fields, phonons or spin–orbit coupling", "program": "dft", "known_error": "In our test on PbTe, whose gap spin–orbit coupling nearly closes, this method falsely made it a solar cell of 28% efficiency."}, "notes": ["If p, d or f levels of Bi form a band edge, spin–orbit coupling mixes them, which can shrink the spread between polarisations.", "Coordinates of k are in the reciprocal axes of the conventional cell.", "The remaining notes are on the crystal's structure and ground state.", "Without spin–orbit coupling, the gap in r²SCAN+rVV10 of a compound of Pb, Bi or Po can be far wider than the real one, as it is in PbTe and Bi₂Te₃.", "With spin–orbit coupling a gap in r²SCAN+rVV10 is usually too narrow, so it needn't be nearer the real one than the gap without."], "caution": "Some of these results are doubtful; see the notes after them.", "values": {"refractive_index_at_long_wavelengths": 3.77, "electronic_permittivity": 14.2, "refractive_index_at_589_nm": 4.83, "refractive_index_at_589_nm_by_polarisation": {"along a": 4.85, "along b": 4.51, "along c": 5.15}, "birefringence_at_long_wavelengths": 0.036, "birefringence_at_589_nm": 0.647, "abbe_number": null, "onset_of_direct_absorption_at_1_per_μm_eV": 0.5, "onset_above_band_gap_eV": 0.13, "onset_of_direct_absorption_at_10_per_μm_eV": 1.71, "direct_absorption_at_589_nm_per_μm": 27, "efficiency_of_an_ideal_solar_cell_0.5_μm_thick_by_direct_absorption_percent": 7.4}, "structure": {"cell": {"a": 4.746, "b": 18.498, "c": 7.447}, "sites": [["Ba", "4a", 0, 0.2022, 0], ["Ca", "4a", 0, 0.014, 0.284], ["Zn", "4a", 0, 0.4122, 0.1273], ["Bi", "4a", 0, 0.1582, 0.5231], ["Bi", "4a", 0, 0.4384, 0.5095]], "relaxed_in": "r²SCAN+rVV10", "starting_structure": "a calculated one from the Open Quantum Materials Database"}, "ground_state": {"method": "r²SCAN+rVV10", "program": "dft", "energy_above_hull_meV_per_atom": 0, "magnetic_order": "none"}, "notes_on_the_results": {"notes": ["Spin–orbit coupling takes much of HSE06's gap, so this spectrum, which lacks it, may be far from the real one.", "Every transition is moved up by 0.08 eV, which makes the least direct gap 0.49 eV, as in HSE06. The band gap in HSE06 is 0.36 eV, and without phonons nothing is absorbed between the two.", "The transition across r²SCAN+rVV10's least direct gap, at a point near k = (0, 0.15, 0), is allowed: its Kane energy 2|p|²/m is 1.71 eV, as a mean over polarisations (0.00 along a, 0.82 along b and 4.3 along c).", "Some polarisation reaches 1 per μm at 0.49 eV, and at 0.66 eV all of them do, a spread of 0.17 eV. By axis, it is first reached at 0.59 eV along a, 0.66 eV along b and 0.49 eV along c.", "Up to 7 eV, the mean ε₂, smoothed, has peaks of 2.3 at 0.7 eV and 19 at 2.3 eV.", "Light of 589 nm lies above the direct gap, so the index there is the real part of a complex one, which we haven't tested and which can change fast with the wavelength. The mean index doesn't rise from 656 nm to 486, where it is 4.59 and 3.97, so it has no Abbe number.", "Sunlight (AM1.5G) offers 67.4 mA/cm² above the band gap of 0.36 eV, of which a film 500 nm thick on a mirror, with no reflection at its front, absorbs 64.0 by direct transitions. With only the radiative loss of a perfect absorber with that gap, a film's efficiency would be 7.4%.", "Spin–orbit coupling, which is left out, leaves little or no band gap, and may move the onsets too. A solar cell's efficiency could be far from this one.", "The onsets share the error of HSE06's gap. In our tests on 27 semiconductors to which it gave under 1 eV, HSE06 missed the measured gap by 0.2 eV on average."]}, "run_times": {"this_property": ["HSE06 single point with band energies, 2 runs (10 atoms, 48 k-points): 41 s (bands at 1 k-point) and 54 s (bands at 4 k-points) on 16 vCPUs (AMD EPYC).", "r²SCAN+rVV10 single point with independent-particle optics, 2 runs (10 atoms, 135 k-points): 78 s (1 k-point for the optics, 34 empty bands) and 17 min (77 empty bands) on 4 vCPUs (AMD EPYC).", "Together these used 1.7 vCPU-hours."]}}